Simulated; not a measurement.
{"property": "core-level binding energies and their shifts (XPS)", "surface": "α-cristobalite SiO₂(101) with 2.4 OSiMe₃ and 2.4 OH per nm²", "species": "Mo(NtBu)2(NMe2)2 (bis(tert-butylimido)bis(dimethylamido)molybdenum), adsorbed whole. No atom of it is within bonding distance of the surface, and it has no ordinary hydrogen bond.", "structure_from": "r²SCAN+rVV10 in our DFT code relaxed it, after a search with a learned potential. It's the lowest structure found in which the adsorbate stays whole, and its reactions, which may lead lower, weren't searched for. In that functional it lies at -0.83 eV from the clean slab and the free adsorbate.", "series": ["Core levels after adsorption of compounds of Mo on α-cristobalite SiO₂(101) with 2.4 OSiMe₃ and 2.4 OH per nm², changing the ligands", "Core levels after adsorption of Mo(NtBu)2(NMe2)2 on the metals, nitrides and oxides that meet in selective deposition, changing the surface"], "slab": "The slab was cut from the bulk crystal, with two sheets of tetrahedra. Its lowest layers are held at the bulk's places, and their cut bonds are capped with H. Its top was annealed with the learned potential PET-MAD-S 1.6, and r²SCAN+rVV10 then chose among several forms. SiMe₃ took the place of H in half of the silanols. Here its cell has 64 O, 36 Si, 78 H, 24 C, Mo and 4 N in all, on 1.63 nm², which makes 0.61 of the added species per nm². The groups are crowded, and this is one of several ways to place them.", "definition": "A binding energy is the energy that takes one electron out of that atom's core shell, with the other electrons relaxed and the nuclei held, as in the main line of an X-ray photoelectron spectrum (XPS). It counts from the clean face's vacuum level, with the substrate's own lines held where they are on the clean face, as spectra are aligned in practice. A measured spectrum counts from the sample's Fermi level, and so lies several eV lower, so it's the distances between the lines here, the substrate's included, that compare with one. A shift is this line less the other, so that a positive one is a higher binding energy. Its initial-state part is the change in the depth of the shell's Kohn–Sham level without a hole, and its final-state part is the rest, which is negative where the hole is better screened. Satellites, multiplets and vibrations are left out.", "method": "Plane-wave PAW DFT in VASP 6.6.1, in r²SCAN, HSE06 and PBEsol, all on that one structure, with a cutoff of 450 eV, real-space projectors, Gaussian smearing of 0.05 eV, the Γ point, and the Coulomb kernel cut off across the vacuum. The PAW files are O, Si_GW, H, C, Mo_sv and N_GW. Each energy is the difference of two self-consistent total energies, with and without the hole (ΔSCF). The hole is spherical and has no spin, and the rest of the core is frozen. The runs have no spin. The electron leaves the slab. Our own classical correction turns the thin slab, with a hole in every cell, into a thick solid with one hole. It treats the hole as a charge in a layered dielectric (after Komsa and Pasquarello, Phys. Rev. Lett. 110, 095505, 2013), whose permittivity is the slab's own answer to a field in r²SCAN. With a hole the bands' fillings are held, with few or no empty bands, so VASP's warnings of too few bands and of their order are expected. The energy is minimised until a step gains under 3 meV, or for at most 16 steps (twice, if those still gain over 30), in PBEsol from the ground state's orbitals, and then in each other functional from the last one's. That aims at the state which grows out of the ground state, though where the hole pulls an empty level down, electrons can drift into it. Charges are Bader's, from critic2, and count the hole's own. They're only a rough guide to a shift, since a hole makes its atom's basin swell, and the border between two atoms of one element moves easily. So a species' gain of Bader electrons overstates what the hole draws from the slab, most of all where its atom is bonded to the surface. A bond here is a distance within about 0.4 Å of the sum of two covalent radii.", "scale": "", "known_errors": "Our lab check was on OH, water and small molecules on oxides, half of them on TiO₂. r²SCAN missed 14 measured shifts between two lines of one element in one sample by 0.30 eV on average, or 11% of their mean size (HSE06 by 0.31 eV and PBEsol by 0.29 eV), and by 1.1 at most, and had the right sign in 14 of the 14 of 0.2 eV or more. It missed 4 distances between lines of unlike elements by 0.34 eV on average, or 0.16% (HSE06 by 0.26 eV and PBEsol by 0.53 eV), and by 0.5 at most. That met our own marks. It had no case like this one, with such a species on this sort of substrate, so these values' errors may be larger. A transition metal's own line in a compound is less sure: r²SCAN missed 6 measured shifts of Ti, Cr, Fe and Co between gases by 0.45 eV on average, or 18% (HSE06 by 0.30 eV). The scale of Mo is set in a metallic crystal, and carries over to other materials less well. On such scales r²SCAN's binding energies of gases were off from measurements by -0.1 to +0.1 eV for Sn, -1.2 to -0.3 eV for Ti, -1.1 to -0.3 eV for Cr, +0.3 to +0.4 eV for Fe and +0.2 to +0.9 eV for Co (at most 0.3%), and no other element was tested. A distance between such a line and another element's has that error too, and shifts between like compounds should be surer. On the molecules by which we chose the PAW files, r²SCAN's shifts differed on average from those of all-electron PySCF, whose whole core relaxes, by 0.17 eV for Mo (3%; 4 molecules; 0.04 eV in the final-state part alone), 0.04 eV for N (1%; 8 molecules; 0.02 eV in the final-state part alone), 0.05 eV for C (1%; 10 molecules; 0.03 eV in the final-state part alone), 0.03 eV for O (2%; 8 molecules; 0.05 eV in the final-state part alone) and 0.18 eV for Si (7%; 6 molecules; 0.11 eV in the final-state part alone). In tests on a few insulators and semiconductors, a line moved by 0.03 eV on average and 0.16 at most with the holes twice as far apart, at the same coverage (21 holes, in PBEsol); by 0.03 eV on average and 0.10 at most with a thicker slab (9 holes, in PBEsol); by 0.01 eV on average and 0.08 at most with a finer k-mesh (15 holes, in PBEsol); by 0.03 eV on average and 0.13 at most with a cutoff of 600 eV and exact projectors (9 holes, in r²SCAN). Between our thin slabs of one compound, the distance of the substrate's own lines from each other varies by up to about 0.4 eV (0.7 in SrTiO₃). No shift of a surface species from a free molecule was checked against measurements, and such a one also has the error of the face's vacuum level. The lines are for this coverage, and include the field of the species in the other cells. In three PBEsol tests outside metals, a quarter of the coverage moved a line by 0.14 to 0.37 eV, or 14 to 27% of the species' change to the vacuum level. A line also depends on its structure: bonds 0.02 Å shorter moved one molecule's Hf 4f by 0.22 eV.", "substrate": {"about": "Its own lines are of a hole on one atom near the clean slab's middle, which is only 7 Å under its outermost atoms, moved by their initial-state shifts to the mean of that element's atoms there.", "binding_energy_eV": {"Si 2p3/2": {"r²SCAN": 107.84, "HSE06": 107.87, "PBEsol": 107.58}, "O 1s": {"r²SCAN": 537.27, "HSE06": 537.23, "PBEsol": 537.22}}, "electronic_permittivity_in_the_slab's_middle_in_r²SCAN": 2.2, "change_of_the_vacuum_level_from_the_clean_face's_in_r²SCAN_eV": 0.02}, "lines": [{"line": "Mo 3d5/2", "atom": "Mo1", "which_is": "Mo in Mo(NtBu)2(NMe2)2 (which has no bond to the surface), bonded to 4 N", "atoms_like_it_with_itself": 1, "bond_lengths_ang": {"N": [1.76, 1.76, 1.97, 1.97]}, "height_over_the_clean_face's_outermost_heavy_atom_ang": 1.8, "binding_energy_eV": {"r²SCAN": 234.55, "HSE06": 235.13, "PBEsol": 234.18}, "shifts": [{"from": "free Mo(NtBu)2(NMe2)2's Mo bonded to 4 N", "eV": {"r²SCAN": -0.63, "HSE06": -0.63, "PBEsol": -0.66}, "initial-state_part_in_r²SCAN_eV": -0.04, "final-state_part_in_r²SCAN_eV": -0.59}], "in_r²SCAN": {"bader_charge_without_and_with_the_hole_e": [2.22, 1.87], "species'_gain_of_bader_electrons_with_the_hole": 0.06, "correction_for_the_hole's_images_already_included_eV": 2.48}}, {"line": "N 1s", "atom": "N2", "which_is": "N in Mo(NtBu)2(NMe2)2 (which has no bond to the surface), bonded to 2 C and Mo", "atoms_like_it_with_itself": 2, "bond_lengths_ang": {"C": [1.45, 1.45], "Mo": [1.97]}, "height_over_the_clean_face's_outermost_heavy_atom_ang": 0.2, "binding_energy_eV": {"r²SCAN": 402.26, "HSE06": 402.28, "PBEsol": 402.41}, "shifts": [{"from": "free Mo(NtBu)2(NMe2)2's N bonded to 2 C and Mo", "eV": {"r²SCAN": -0.8, "HSE06": -0.84, "PBEsol": -0.84}, "initial-state_part_in_r²SCAN_eV": -0.08, "final-state_part_in_r²SCAN_eV": -0.72}], "in_r²SCAN": {"bader_charge_without_and_with_the_hole_e": [-1.23, -1.19], "species'_gain_of_bader_electrons_with_the_hole": 0.06, "range_of_the_like_atoms'_initial-state_shifts_from_this_one_eV": [0.0, 0.1], "correction_for_the_hole's_images_already_included_eV": 2.41}}, {"line": "C 1s", "atom": "C3", "which_is": "C in Mo(NtBu)2(NMe2)2 (which has no bond to the surface), bonded to 3 H and N", "atoms_like_it_with_itself": 4, "bond_lengths_ang": {"H": [1.09, 1.1, 1.1], "N": [1.45]}, "height_over_the_clean_face's_outermost_heavy_atom_ang": 0.5, "binding_energy_eV": {"r²SCAN": 289.91, "HSE06": 289.93, "PBEsol": 289.85}, "shifts": [{"from": "free Mo(NtBu)2(NMe2)2's C bonded to 3 H and N", "eV": {"r²SCAN": -0.85, "HSE06": -0.85, "PBEsol": -0.88}, "initial-state_part_in_r²SCAN_eV": -0.07, "final-state_part_in_r²SCAN_eV": -0.78}], "in_r²SCAN": {"bader_charge_without_and_with_the_hole_e": [0.38, -0.77], "species'_gain_of_bader_electrons_with_the_hole": 0.06, "range_of_the_like_atoms'_initial-state_shifts_from_this_one_eV": [-0.26, 0.1], "correction_for_the_hole's_images_already_included_eV": 2.39}}, {"line": "N 1s", "atom": "N4", "which_is": "N in Mo(NtBu)2(NMe2)2 (which has no bond to the surface), bonded to C and Mo", "atoms_like_it_with_itself": 2, "bond_lengths_ang": {"C": [1.44], "Mo": [1.76]}, "height_over_the_clean_face's_outermost_heavy_atom_ang": 2.9, "binding_energy_eV": {"r²SCAN": 401.31, "HSE06": 401.4, "PBEsol": 401.49}, "shifts": [{"from": "free Mo(NtBu)2(NMe2)2's N bonded to C and Mo", "eV": {"r²SCAN": -0.76, "HSE06": -0.79, "PBEsol": -0.8}, "initial-state_part_in_r²SCAN_eV": -0.16, "final-state_part_in_r²SCAN_eV": -0.6}], "in_r²SCAN": {"bader_charge_without_and_with_the_hole_e": [-1.19, -1.11], "species'_gain_of_bader_electrons_with_the_hole": 0.06, "range_of_the_like_atoms'_initial-state_shifts_from_this_one_eV": [0.0, 0.2], "correction_for_the_hole's_images_already_included_eV": 2.49}}, {"line": "C 1s", "atom": "C5", "which_is": "C in Mo(NtBu)2(NMe2)2 (which has no bond to the surface), bonded to N and 3 C", "atoms_like_it_with_itself": 2, "bond_lengths_ang": {"N": [1.44], "C": [1.53, 1.53, 1.53]}, "height_over_the_clean_face's_outermost_heavy_atom_ang": 1.2, "binding_energy_eV": {"r²SCAN": 290.3, "HSE06": 290.4, "PBEsol": 290.38}, "shifts": [{"from": "free Mo(NtBu)2(NMe2)2's C bonded to N and 3 C", "eV": {"r²SCAN": -0.69, "HSE06": -0.7, "PBEsol": -0.73}, "initial-state_part_in_r²SCAN_eV": -0.09, "final-state_part_in_r²SCAN_eV": -0.6}], "in_r²SCAN": {"bader_charge_without_and_with_the_hole_e": [0.47, -0.66], "species'_gain_of_bader_electrons_with_the_hole": 0.05, "correction_for_the_hole's_images_already_included_eV": 2.44}}, {"line": "C 1s", "atom": "C6", "which_is": "C in Mo(NtBu)2(NMe2)2 (which has no bond to the surface), bonded to 3 H and C", "atoms_like_it_with_itself": 6, "bond_lengths_ang": {"H": [1.09, 1.09, 1.09], "C": [1.53]}, "height_over_the_clean_face's_outermost_heavy_atom_ang": 3.3, "binding_energy_eV": {"r²SCAN": 289.28, "HSE06": 289.32, "PBEsol": 289.28}, "shifts": [{"from": "free Mo(NtBu)2(NMe2)2's C bonded to 3 H and C", "eV": {"r²SCAN": -0.6, "HSE06": -0.6, "PBEsol": -0.63}, "initial-state_part_in_r²SCAN_eV": -0.08, "final-state_part_in_r²SCAN_eV": -0.52}], "in_r²SCAN": {"bader_charge_without_and_with_the_hole_e": [0.11, -1.07], "species'_gain_of_bader_electrons_with_the_hole": 0.04, "range_of_the_like_atoms'_initial-state_shifts_from_this_one_eV": [-0.18, 0.07], "correction_for_the_hole's_images_already_included_eV": 2.58}}], "agreement_of_the_functionals": {"shifts_whose_sign_they_agree_on": 6, "shifts_whose_sign_they_disagree_on": 0, "their_mean_span": "0.04 eV, or 5% of the shifts' mean size"}, "clean_face's_top_atoms'_binding_energies_in_r²SCAN_eV": ["C bonded to 3 H and Si, 0.0 Å deep: 289.00", "C bonded to 3 H and Si, 0.8 Å deep: 288.84", "C bonded to 3 H and Si, 1.9 Å deep: 288.60"], "structure": {"about": "In Å, with z along the outward normal. The atoms with lines are numbered, and the rest of the species and the slab's nearest atoms follow.", "cell_ang": [[12.857, 0.0, 0.0], [-2.052, 12.692, 0.0], [0.0, 0.0, 28.0]], "atoms": ["Mo1 0.00 0.00 0.00", "N2 0.97 -0.75 -1.54", "C3 2.09 -1.63 -1.30", "N4 1.20 0.59 1.15", "C5 -1.93 2.40 -0.56", "C6 2.41 2.66 1.53", "C 1.40 1.35 3.43", "C 2.08 1.25 2.06", "C 3.37 0.43 2.17", "H 1.15 0.36 3.80", "H 0.48 1.93 3.34", "H 2.06 1.84 4.15", "H 3.86 0.35 1.19", "H 4.07 0.90 2.87", "H 3.15 -0.58 2.52", "H 1.51 3.26 1.47", "H 2.85 2.59 0.54", "H 3.12 3.15 2.20", "C -2.01 2.96 -1.99", "C -1.26 3.41 0.37", "C -3.34 2.08 -0.05", "N -1.18 1.17 -0.58", "H -1.02 3.22 -2.36", "H -2.44 2.21 -2.66", "H -2.64 3.85 -2.01", "H -1.21 3.00 1.39", "H -0.24 3.60 0.04", "H -1.81 4.35 0.39", "H -3.82 1.35 -0.69", "H -3.95 2.99 -0.04", "H -3.29 1.68 0.97", "C 0.66 -0.60 -2.94", "H 0.45 -1.57 -3.42", "H -0.21 0.05 -3.08", "H 1.50 -0.14 -3.49", "H 1.80 -2.69 -1.39", "H 2.49 -1.49 -0.29", "H 2.90 -1.45 -2.02", "C -0.49 -2.21 1.99", "N -1.05 -1.37 0.95", "C -2.48 -1.57 0.82", "H 0.58 -2.03 2.09", "H -0.64 -3.27 1.76", "H -0.97 -2.01 2.96", "H -2.89 -0.96 0.01", "H -3.00 -1.30 1.75", "H -2.72 -2.62 0.60", "H 1.99 -3.51 -3.40", "H -0.20 5.38 -1.32", "H -1.38 -3.84 -0.82", "H 3.17 -0.70 -5.02", "H -3.38 5.87 -2.99", "H 1.13 2.25 -2.52", "H -2.69 -0.18 -2.23", "H 3.27 0.84 -1.43", "H -0.17 -3.87 -2.09", "H -1.30 -2.52 -1.98", "H -2.67 0.13 -3.97", "H -5.81 -0.16 -0.87", "H -5.39 2.17 -2.50", "H 1.69 3.65 -1.60", "H 1.27 3.82 -3.32", "O -0.38 1.58 -5.14", "H 4.71 1.80 -1.08", "H -1.66 6.26 -1.75", "H -4.73 2.10 -4.13", "C 1.74 3.16 -2.58", "C -3.15 -0.46 -3.19", "H -0.75 2.47 -5.06", "H 4.72 0.67 -2.43", "H 0.59 -4.32 -4.12"]}, "run_times": ["the ground state of a slab in VASP, in PBEsol and then r²SCAN and then HSE06, with its answer to a field (207 atoms): 2,555 s on 16 vCPUs (AMD EPYC).", "a core hole of a slab in VASP, in PBEsol and then r²SCAN and then HSE06, 6 runs (207 atoms): 1,418 to 2,217 s each on 16 vCPUs (AMD EPYC, Intel Xeon)."]}